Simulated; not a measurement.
{"formula": "Th2S5", "space_group": "Pbcn", "property": "orbital make-up of the electronic states", "method": {"name": "r²SCAN, with Löwdin's projections of the states", "program": "our DFT code", "known_error": "In our tests on 61 crystals, our DFT code and VASP agreed within 0.05 eV on a centre and 1 point on a share nine times in ten, but another choice of orbitals often changes a share by 10 to 60% of itself, and typically moves a centre by 0.1 eV, or by 0.3 for an early metal's d and 0.7 for a metal's p."}, "notes": ["Our DFT code projects the states on free atoms' orbitals, made orthogonal by Löwdin's method, and our own script averages over energy, so counts and shares are approximate.", "A shell's centre is the mean energy of the middle 80% of its filled states, over all its element's atoms, and its marks are the means around their 10% and 90% points. Its count includes its share of the bonds, so a formally empty shell has one too.", "Energies are from the valence-band top, and states are counted down to −12 eV, or −17 for Th 6d and S 3p. A shell may have gaps between its marks, so its centre is a mean and needn't be a level. Weight in a distant band can pull a mark far out, and the centre too.", "The shares of the highest filled and the lowest empty state are means over any states that are degenerate with them. Those within 0.3 eV can differ, since a flatter band nearby can outweigh that state.", "In reality the 5f states of Th are much changed by spin–orbit coupling and by correlation, which are left out, so their figures are only a rough guide.", "The rest of the states lies in shells that aren't named, such as most elements' outer s, or in no orbital, as between the atoms. Most metals' empty p shells aren't projected on, so their neighbours' counts and shares take in part of that weight.", "The d shell of Th is wide enough to take in part of the neighbours' states, so its weight in the filled states can be too high.", "The f shell of Th is empty in the free atom, so its count is mixed in from other states, and its weight in the filled states depends much on the projection.", "r²SCAN puts the empty f levels of Th too low, so their share of the lowest empty states can be too high.", "These states are calculated without spin–orbit coupling, which would split Th 5f and Th 6d.", "The remaining notes are on the crystal's structure and ground state.", "The gap in r²SCAN is typically 20 to 30% too narrow, by our tests."], "values": {"filled_shells": {"Th 6d": {"electrons_per_atom": 2.2, "centre_eV": null, "lower_mark_eV": null, "upper_mark_eV": -1.2}, "Th 5f": {"electrons_per_atom": 0.6, "centre_eV": -1.82, "lower_mark_eV": -5.3, "upper_mark_eV": -0.5}, "S 3p": {"electrons_per_atom": 4.4, "centre_eV": -2.6, "lower_mark_eV": -5.1, "upper_mark_eV": -0.7}}, "shares_within_0.3_eV_of_the_valence_band_top_percent": {"S 3p": 80, "Th 5f": 8, "Th 6d": 7, "the rest": 5}, "shares_within_0.3_eV_of_the_conduction_band_bottom_percent": {"Th 5f": 44, "S 3p": 34, "Th 6d": 13, "the rest": 9}, "shares_of_the_highest_filled_state_percent": {"S 3p": 80, "Th 5f": 9, "Th 6d": 7, "the rest": 4}, "shares_of_the_lowest_empty_state_percent": {"Th 5f": 46, "S 3p": 35, "Th 6d": 10, "the rest": 9}}, "structure": {"cell": {"a": 7.646, "b": 10.226, "c": 7.686}, "sites": [["Th", "8d", 0.2325, 0.1461, 0.0203], ["S", "4c", 0, 0.7517, 0.25], ["S", "8d", 0.0978, 0.3986, 0.1506], ["S", "8d", 0.1381, 0.1082, 0.389]], "relaxed_in": "r²SCAN", "starting_structure": "a calculated one from the Materials Project"}, "ground_state": {"method": "r²SCAN", "program": "our DFT code", "energy_above_hull_meV_per_atom": 0, "magnetic_order": "none"}, "notes_on_the_results": {"notes": ["Part of Th 6d lies far down, among the s bands, which pull its lower mark down to −11.9 eV, and can pull its centre too, which comes out at −4.21 eV, so neither is given as a value."]}, "run_times": {"this_property": ["Our DFT code, r²SCAN single point with density of states (28 atoms, 48 k-points, 384-point k-mesh for the density of states): 79 s on 16 vCPUs (AMD EPYC)."]}}